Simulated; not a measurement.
{"formula": "Rh5Ge7", "space_group": "I4mm", "property": "electric field gradients and quadrupole couplings", "method": {"name": "r²SCAN", "program": "dft", "known_error": "In our tests on 74 crystals, 83 quadrupole couplings of various elements lay typically 10% from the measured ones, and within 25% four times in five, though small ones can be far off."}, "notes": ["The gradients are for atoms at rest. Vzz is the tensor's principal value of largest size. A coupling is the size of eQVzz/h, for the isotope's tabulated quadrupole moment Q (Stone, IAEA, INDC(NDS)-0833, 2021). A site's number counts its element's sites in the structure's order."], "caution": "Some of these results are doubtful; see the notes after them.", "values": {"sites": {"Rh1": {"Vzz_1e21_V_per_m2": -1.54, "asymmetry": 0.0}, "Rh2": {"Vzz_1e21_V_per_m2": -3.73, "asymmetry": 0.43}, "Ge1": {"Vzz_1e21_V_per_m2": -15.4, "asymmetry": 0.0, "Vzz_axis": "along c (towards a neighbouring Rh)", "isotope": "73Ge", "quadrupole_coupling_size_MHz": 73.0, "highest_NQR_line_MHz": 12.2}, "Ge2": {"Vzz_1e21_V_per_m2": 1.26, "asymmetry": 0.69, "Vzz_axis": "at right angles to c", "isotope": "73Ge", "quadrupole_coupling_size_MHz": 5.99, "highest_NQR_line_MHz": 0.959}, "Ge3": {"Vzz_1e21_V_per_m2": -16.3, "asymmetry": 0.33, "Vzz_axis": "at 28° to its shortest bond (to Rh)", "isotope": "73Ge", "quadrupole_coupling_size_MHz": 77.4, "highest_NQR_line_MHz": 12.8}}}, "structure": {"cell": {"a": 8.003, "c": 6.069}, "sites": [["Rh", "2a", 0, 0, 0], ["Rh", "8d", 0.2488, 0, 0.3432], ["Ge", "2a", 0, 0, 0.6098], ["Ge", "4b", 0, 0.5, 0.0949], ["Ge", "8c", 0.2145, 0.2145, 0.0146]], "relaxed_in": "r²SCAN", "starting_structure": "a calculated one from the Alexandria database"}, "ground_state": {"method": "r²SCAN", "program": "dft", "energy_above_hull_meV_per_atom": 69, "magnetic_order": "none"}, "notes_on_the_results": {"notes": ["By Löwdin's projections, Ge1's p orbital along the axis of Vzz holds 1.04 electrons, and the two across it 0.81 each on average; Ge2's p orbital along the axis of Vzz holds 0.84 electrons, and the two across it 0.85 each on average; Ge3's p orbital along the axis of Vzz holds 1.03 electrons, and the two across it 0.77 each on average. These counts move charge from anions to cations, so they compare only between sites with like neighbours, and to about 0.03 electron. In our tests such counts followed large changes of a gradient, but not always those of about 10%.", "At Rh1 and Rh2, a coarser mesh of k-points may change the gradient by up to a quarter, or by 0.04 × 10²¹ V/m² where it is small."]}, "run_times": {"this_property": ["r²SCAN single point with electric field gradients (12 atoms, 11×11×11 k-mesh): 24 s on 16 vCPUs (AMD EPYC).", "r²SCAN single point with electric field gradients (12 atoms, 8×8×8 k-mesh): 39 s on 4 vCPUs (AMD EPYC).", "r²SCAN single point (12 atoms, 8×8×8 k-mesh): 59 s on 4 vCPUs (AMD EPYC).", "Together these used 13 vCPU-minutes."]}}